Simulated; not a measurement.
{"formula": "BiFeO3", "space_group": "R3m", "property": "orbital make-up of the electronic states", "method": {"name": "r²SCAN+U (U = 2.5 eV on Fe), with Löwdin's projections of the states", "program": "our DFT code", "known_error": "In our tests on eleven compounds of Cr to Ni, VASP's U, which acts on other orbitals than our DFT code's, gave the d states 1 to 9 points more of the valence edge, in one made the lowest empty state another band's, and moved the d states' centre up by up to 0.4 eV and the anion's p down by up to 0.6 in the five where those were compared, while another choice of orbitals often changes a share by 10 to 60% of itself."}, "notes": ["Our DFT code projects the states on free atoms' orbitals, made orthogonal by Löwdin's method, and our own script averages over energy, so counts and shares are approximate.", "A shell's centre is the mean energy of the middle 80% of its filled states, over all its element's atoms, and its marks are the means around their 10% and 90% points. Its count includes its share of the bonds, so a formally empty shell has one too.", "What a shell has below the lowest energy that is counted, as in the 2s bands of N, O and F, is left out, so its count can be short.", "Energies are from the valence-band top, and states are counted down to −12 eV, or −17 for Bi 6s. A shell may have gaps between its marks, so its centre is a mean and needn't be a level. Weight in a distant band can pull a mark far out, and the centre too.", "The U lowers the filled states of the shell that it acts on and raises the empty ones, so these figures depend on its size.", "The shares of the highest filled and the lowest empty state are means over any states that are degenerate with them. Those within 0.3 eV can differ, since a flatter band nearby can outweigh that state.", "The rest of the states lies in shells that aren't named, such as most elements' outer s, or in no orbital, as between the atoms. Most metals' empty p shells aren't projected on, so their neighbours' counts and shares take in part of that weight.", "These states are calculated without spin–orbit coupling, which would split Bi 6p.", "The remaining notes are on the crystal's structure and ground state.", "A real form can lie above another if it is made at high pressure or temperature. DFT can also misrank two forms, as r²SCAN puts rutile above anatase, and hcp Co above bcc.", "In our tests on oxides, the gap in r²SCAN with a U missed measured ones by 0.5 eV on average, and was about as often too wide as too narrow.", "r²SCAN+U can choose the wrong magnetic order, or give one to a crystal that really has none."], "structure": {"cell": {"a": 5.626, "c": 7.113}, "sites": [["Bi", "3a", 0, 0, 0], ["Fe", "3a", 0, 0, 0.4245], ["O", "9b", 0.1575, 0.8425, 0.2181]], "relaxed_in": "r²SCAN+U (U = 2.5 eV on Fe)", "starting_structure": "a calculated one from the Materials Project"}, "values": {"filled_shells": {"Bi 6s": {"electrons_per_atom": 1.7, "centre_eV": -8.4, "lower_mark_eV": -9.6, "upper_mark_eV": -1.7}, "Bi 6p": {"electrons_per_atom": 1.4, "centre_eV": -3.24, "lower_mark_eV": -5.5, "upper_mark_eV": -1.3}, "Fe 3d": {"electrons_per_atom": 5.7, "centre_eV": -5.31, "lower_mark_eV": -6.5, "upper_mark_eV": -1.4}, "O 2p": {"electrons_per_atom": 5.1, "centre_eV": -2.44, "lower_mark_eV": -5.6, "upper_mark_eV": -0.6}}, "shares_within_0.3_eV_of_the_valence_band_top_percent": {"O 2p": 77, "Fe 3d": 18, "Bi 6p": 1, "Bi 6s": 1, "the rest": 3}, "shares_within_0.3_eV_of_the_conduction_band_bottom_percent": {"Fe 3d": 87, "Bi 6p": 6, "O 2p": 5, "the rest": 2}, "shares_of_the_highest_filled_state_percent": {"O 2p": 78, "Fe 3d": 19, "the rest": 2}, "shares_of_the_lowest_empty_state_percent": {"Fe 3d": 82, "Bi 6p": 11, "O 2p": 3, "the rest": 3}}, "ground_state": {"method": "r²SCAN+U", "program": "our DFT code", "energy_above_hull_meV_per_atom": 23, "magnetic_order": "antiferromagnetic"}, "notes_on_the_results": {"notes": ["The remaining notes are on the crystal's structure and ground state.", "Another structure of this formula, a measured one (COD 2102909) in space group R3c, lies 20 meV per atom below the crystal."]}, "run_times": {"this_property": ["Our DFT code, r²SCAN+U single point with density of states (10 atoms, 6×6×6 k-mesh, 12×12×12 k-mesh for the density of states, spin-polarised): 42 s on 16 vCPUs (AMD EPYC)."]}}